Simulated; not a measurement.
{"formula": "TiNiIn5", "space_group": "P4/mmm", "property": "electric field gradients and quadrupole couplings", "method": {"name": "r²SCAN", "program": "our DFT code", "known_error": "In our tests on 74 crystals, none a known magnet or with a U, 83 quadrupole couplings lay typically 10% from the measured ones, but small ones can be far off, and in four salts with nearly degenerate d orbitals Fe's Mössbauer splittings were mostly 1.6 to 3 times too large."}, "notes": ["The gradients are for atoms at rest. Vzz is the tensor's principal value of largest size. A coupling is the size of eQVzz/h, for the isotope's tabulated quadrupole moment Q (Stone, IAEA, INDC(NDS)-0833, 2021). A site's number counts its element's sites in the structure's order.", "Spin–orbit coupling is left out, which can move the gradients at and beside In. In our tests it moved some heavy elements' by next to nothing, and Bi's in Bi₂Se₃ by over half.", "The gradient at Ni is less sure than the known error says. In our repeats of gradients over 0.3 × 10²¹ V/m² that passed our other checks, our DFT code's and VASP's sizes differed by over a quarter at 17 of 48 sites of Ni and 12 of 44 of Ir, against 4% of all others.", "The gradients are those of the magnetic state, whose order, uneven filling of the orbitals or slight distortion can give a site a gradient or an asymmetry that the structure's symmetry forbids. Where it makes a site's atoms differ, the largest is given. An NQR line leaves out the hyperfine field of that order, which would split it."], "caution": "Some of these results are doubtful; see the notes after them.", "structure": {"cell": {"a": 4.509, "c": 7.055}, "sites": [["Ti", "1a", 0, 0, 0], ["Ni", "1b", 0, 0, 0.5], ["In", "1c", 0.5, 0.5, 0], ["In", "4i", 0, 0.5, 0.2926]], "relaxed_in": "r²SCAN", "starting_structure": "a calculated one from the Alexandria database"}, "values": {"sites": {"Ti": {"Vzz_1e21_V_per_m2": 0.71, "asymmetry": 0.0, "isotope": "49Ti", "quadrupole_coupling_size_MHz": 4.23, "highest_NQR_line_MHz": 0.905}, "Ni": {"Vzz_1e21_V_per_m2": -0.27, "asymmetry": 0.0, "isotope": "61Ni", "quadrupole_coupling_size_MHz": 1.06, "highest_NQR_line_MHz": 0.528}, "In1": {"Vzz_1e21_V_per_m2": 6.21, "asymmetry": 0.0, "Vzz_axis": "along c", "isotope": "115In", "quadrupole_coupling_size_MHz": 116, "highest_NQR_line_MHz": 19.3}, "In2": {"Vzz_1e21_V_per_m2": 15.0, "asymmetry": 0.47, "Vzz_axis": "at right angles to c", "isotope": "115In", "quadrupole_coupling_size_MHz": 280, "highest_NQR_line_MHz": 45.9}}}, "ground_state": {"method": "r²SCAN", "program": "our DFT code", "energy_above_hull_meV_per_atom": 92, "magnetic_order": "antiferromagnetic"}, "notes_on_the_results": {"notes": ["By Löwdin's projections, In1's p orbital along the axis of Vzz holds 0.68 electrons, and the two across it 0.80 each on average; In2's p orbital along the axis of Vzz holds 0.57 electrons, and the two across it 0.79 each on average. These counts move charge from anions to cations, so they compare only between sites with like neighbours, and to about 0.03 electron. In our tests such counts followed large changes of a gradient, but not always those of about 10%.", "At Ti and Ni, a coarser mesh of k-points may change the gradient by up to a quarter, or by 0.04 × 10²¹ V/m² where it is small.", "The remaining notes are on the crystal's structure and ground state.", "Only some starts reach its moments, and DFT often gives such a metal moments that the real one lacks, so this one's may not be real."]}, "run_times": {"this_property": ["Our DFT code, r²SCAN single point with electric field gradients, 2 runs (14 atoms, spin-polarised): 11 s (320 k-points) and 43 s (640 k-points) on 16 vCPUs.", "Our DFT code, r²SCAN single point (14 atoms, 320 k-points, spin-polarised): 51 s on 16 vCPUs (Intel Xeon).", "Together these used 28 vCPU-minutes."]}}